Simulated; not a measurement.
{"formula": "Ag3SiP7", "space_group": "P2_1/m", "property": "relaxed structure and formation energy", "method": {"name": "r²SCAN", "program": "dft", "known_error": "On compounds other than oxides and halides in our tests, it missed measured formation enthalpies by 0.06 eV per atom and volumes by 1.6% on average. Its competing phases and elements may have used any of our builds. Put on one zero, their energies agreed within 0.13 meV per atom in nine of ten, but about one magnetic run in fifty ended in another state."}, "notes": ["A learned potential took the relaxation's first steps, and DFT finished it. No distortion of lower symmetry was looked for, except any that an order of spins or orbitals brings, so the crystal may be unstable against one.", "The hull is built from a list of measured and predicted phases of these elements, in the same method. Most of those were relaxed by a learned potential and then loosely by DFT, which in a few left the potential's cell as it was.", "In our tests the cohesive energies of 22 transition metals missed by 0.4 eV per atom on average, and a compound carries its elements' errors in proportion.", "A label such as Ag1 counts that element's sites, in the structure's order.", "The formation energy is relative to fcc Ag, diamond Si and black P (measured enthalpies usually start from red P or else from white P, which lies higher).", "Our list of phases has no other structure of this formula, so none was compared."], "caution": "Some of these results are doubtful; see the notes after them.", "structure": {"cell": {"a": 6.213, "b": 10.989, "c": 6.318, "beta": 106.93}, "sites": [["Ag", "2e", 0.0775, 0.25, 0.31], ["Ag", "4f", 0.3046, 0.6161, 0.6961], ["Si", "2e", 0.6932, 0.25, 0.9455], ["P", "2e", 0.3041, 0.25, 0.731], ["P", "4f", 0.1704, 0.0816, 0.8356], ["P", "4f", 0.1992, 0.6031, 0.2779], ["P", "4f", 0.2837, 0.0806, 0.1957]], "relaxed_in": "r²SCAN", "before_relaxation": {"source": "a guess, made by putting other elements into another crystal's structure, and relaxing or resizing it with learned potentials", "space_group": "P2_1/m", "cell": {"a": 6.258, "b": 10.892, "c": 6.383, "beta": 108.12}, "sites": [["Ag", "2e", 0.0789, 0.25, 0.3123], ["Ag", "4f", 0.3036, 0.6143, 0.6985], ["Si", "2e", 0.6973, 0.25, 0.9454], ["P", "2e", 0.3021, 0.25, 0.7348], ["P", "4f", 0.1685, 0.0808, 0.8393], ["P", "4f", 0.2013, 0.6021, 0.2769], ["P", "4f", 0.2843, 0.0823, 0.1967]]}}, "values": {"formation_energy_eV_per_atom": -0.063, "energy_above_hull_meV_per_atom": 23, "cohesive_energy_eV_per_atom": 3.42, "band_gap_eV": 0.6, "gap_is_direct": false, "least_direct_gap_eV": 0.65, "density_g_per_cm3": 4.58, "volume_Å3_per_atom": 18.76, "magnetic_order": "none", "dimensions_of_bonding": 3, "is_polar": false, "nearest_neighbours_Å": {"P–P": 2.18, "Si–P": 2.37, "Ag–P": 2.48}, "neighbours": {"Ag1 and Ag2": "3 P at 2.48 to 2.62 Å, 2 Ag at 2.78 to 2.94 Å and 1 Si at 2.70 to 2.79 Å", "Si": "3 P (2 at 2.37 and 1 at 2.40 Å) and 3 Ag (2 at 2.70 and 1 at 2.79 Å)", "P1 and P3": "2 P at 2.19 to 2.21 Å, 1 Si at 2.37 to 2.40 Å and 1 Ag at 2.53 to 2.62 Å", "P2": "3 P (1 at 2.18 and 2 at 2.21 Å) and 1 Ag at 2.57 Å", "P4": "2 P at 2.18 and 2.19 Å (103° apart) and 2 Ag at 2.48 Å"}, "lowest_mixture_of_other_formulas": [{"formula": "Ag3P11", "space_group": "Cm", "share_of_atoms": 0.594, "formation_energy_eV_per_atom": -0.06, "structure_is_from": "the Materials Project"}, {"formula": "Ag2SiP2", "space_group": "I-42d", "share_of_atoms": 0.333, "formation_energy_eV_per_atom": -0.116, "structure_is_from": "the Materials Project"}, {"formula": "AgSi2P3", "space_group": "Imm2", "share_of_atoms": 0.073, "formation_energy_eV_per_atom": -0.157, "structure_is_from": "our own calculations"}], "energy_above_that_mixture_meV_per_atom": 23}, "notes_on_the_results": {"notes": ["With a gap as narrow as this crystal's, r²SCAN can put the wrong valley lowest, as it does in Ge.", "Through its 3 P, Ag1 shares corners with 2 Ag (Ag–P–Ag 112°) and 1 Si. Through its 3 P, Ag2 shares corners with 1 Ag (Ag–P–Ag 112°) and 1 Si. Through its 3 P, Si shares corners with 3 Ag.", "The relaxed crystal is itself among the listed phases, one built by analogy with a form of Ag₃SnP₇.", "No moments survive from a start with parallel spins.", "The band gap is indirect, from a point near k = (0.39, 0, −0.61) to a point near k = (0.2, 0, 0.42). At their nearest, the two edges' k-points lie 0.20 Å⁻¹ apart. The least direct gap lies at a point near k = (0.28, 0, 0.39). Here k is in the reciprocal axes of the conventional cell.", "At its size, the gap in r²SCAN is typically 20 to 40% too narrow, by our tests, and can be under half the real one."]}, "run_times": {"relaxation_and_ground_state": ["The learned potential PET-MAD, first guess at the structure, which DFT may not use (22 atoms): 16 s on 4 vCPUs (AMD EPYC).", "r²SCAN single point, 3 runs (22 atoms): from 10 s (36 k-points, spin-polarised) to 12 s (96 k-points) on 16 vCPUs (AMD EPYC), summing to 33 s.", "r²SCAN relaxation (22 atoms, 48 k-points, 8 steps): 17 s on 16 vCPUs (AMD EPYC).", "r²SCAN single point with band energies, 3 runs (22 atoms, 60 k-points): from 11 s (bands at 40 k-points) to 28 s (bands at 124 k-points) on 16 vCPUs (AMD EPYC), summing to 53 s.", "Together these used 29 vCPU-minutes."]}}